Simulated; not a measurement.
{"formula": "Sr6IrIn2", "space_group": "P2_1/c", "property": "Mössbauer parameters", "of": {"nucleus": "193Ir"}, "method": {"name": "r²SCAN", "program": "dft", "known_error": "These runs use the DFT code's usual PAW data, as the ground state did."}, "notes": ["The hyperfine field rests on the calculated magnetic order, leaves out its orbital and dipolar parts, which can be as large, and isn't given as a value. It has hardly been tested at this nucleus, and may be several times off.", "Spin–orbit coupling is left out, which can move the gradients at and beside Ir and In. In our tests it moved some heavy elements' by next to nothing, and Bi's in Bi₂Se₃ by over half.", "The gradients are those of the magnetic state, whose order, uneven filling of the orbitals or slight distortion can give a site a gradient or an asymmetry that the structure's symmetry forbids.", "The remaining notes are on the crystal's structure and ground state.", "r²SCAN can give a metal moments that are too large, or that the real one lacks, and can choose the wrong order."], "values": {"sites": {"Ir": {"isomer_shift_mm_per_s": 3.19, "quadrupole_splitting_mm_per_s": 0.9, "Vzz_1e21_V_per_m2": 5.4, "asymmetry": 0.69, "Vzz_axis": "at 49° to its shortest bond (to Sr)", "contact_hyperfine_field_T": null}}}, "structure": {"cell": {"a": 7.415, "b": 9.074, "c": 13.129, "beta": 123.53}, "sites": [["Sr", "4e", 0.139, 0.033, 0.2512], ["Sr", "4e", 0.2017, 0.7035, 0.0585], ["Sr", "4e", 0.3836, 0.1573, 0.0548], ["Ir", "2a", 0, 0, 0], ["In", "4e", 0.2919, 0.1104, 0.7411]], "relaxed_in": "r²SCAN", "starting_structure": "a calculated one from the Alexandria database"}, "ground_state": {"method": "r²SCAN", "program": "dft", "energy_above_hull_meV_per_atom": 65, "magnetic_order": "ferromagnetic"}, "notes_on_the_results": {"notes": ["The parameters are for atoms at rest. Velocities are for the γ ray of 73 keV. The splitting has the sign of eQVzz, for the ground level's tabulated quadrupole moment Q of +751 mb (Stone, IAEA, INDC(NDS)-0833, 2021).", "At Ir the calculation gives a contact hyperfine field of +32.7 T, counted as positive along the crystal's net spin moment.", "By Löwdin's projections in the DFT code, Ir's d orbitals hold 8.39 electrons, and dxy + dx²−y² − (dxz + dyz)/2 − dz² is −0.01, with z along the axis of Vzz. These counts move charge from anions to cations, so they compare only between sites with like neighbours, and to about 0.03 electron. A positive imbalance makes Vzz more positive, but uneven p orbitals, which aren't counted, often outweigh it.", "The isomer shift is against Ir metal, from the density at the nucleus by a straight line that is fitted to the measured shifts of 7 sites. So few sites make the known error itself unsure, and five of them are complex ions, which we calculated in salts of our own choice."]}, "run_times": {"this_property": ["r²SCAN single point with electric field gradients (18 atoms, 280 k-points, spin-polarised): 5.5 min on 16 vCPUs (Intel Xeon).", "r²SCAN single point with electric field gradients on a coarser k-mesh as a check (18 atoms, 120 k-points, spin-polarised): 65 s on 16 vCPUs (Intel Xeon).", "r²SCAN single point (18 atoms, 144 k-points, spin-polarised): 9.2 min on 16 vCPUs (Intel Xeon).", "Together these used 4.2 vCPU-hours."]}}